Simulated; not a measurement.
{"material": "amorphous SiO₂/largely crystalline HfO₂ with an oxide layer of Ta", "family": "dipole layers between amorphous silica and largely crystalline hafnia", "design": {"dopant": "Ta", "codopant": null, "share": 50}, "added_cations_1e14_per_cm2": {"Ta": 7.26}, "method": "Learned potentials made this structure. NEP89 quenched the two films, and PET-MAD relaxed them, and then, with every mass set to 25 u, melted the middle of the stack at 5000 K, held it at 3200 K for 4.5 ps, cooled it to 1400 K in 9 ps and then to 100 K, and relaxed it. r²SCAN at 500 eV (PAW, Γ point, dipole correction) then relaxed it for up to 12 steps, towards 0.12 eV/Å. Atoms tagged 0 stayed where the potentials put them, and those tagged 2 moved as one body. The undoped stacks' and crystalline oxides' values were calculated beforehand in the DFT code, with the same PAW files. A threshold shift is the vacuum step of a blank, which is the same stack with a layer of HfO₂, less this stack's.", "check_against_measurements": "This method missed its check: for six elements, differences between mean shifts were 0.32 V off, where 0.25 was allowed and predicting no change gives 0.44. That supports a large change's direction, and not its size. The other quantities are unchecked.", "limits": "There is no silicon channel, gate metal or fixed charge, and the layer was put at the interface by hand. The potentials have no explicit long-range electrostatics. PET-MAD's energies favour large dipoles more than r²SCAN's do, so it probably exaggerates differences between layers. The slab's free faces can set its gap. The melt's height is fixed by an assumed volume for each oxide, which the added thickness mostly repeats.", "note": "This is one small glass. Its step scatters from glass to glass by 0.6 to 1.2 V, depending on the layer, so only the mean of many is a prediction. A state's shares are as the DFT code divides it among the atoms, and another division would give other shares.", "zero_of_the_shifts": "The blank only adds HfO₂ to HfO₂, which should shift nothing, yet its vacuum step lies 0.26 ± 0.05 V from that of the stack with no layer, for an unknown cause. So the zero of these shifts is unsure by about that much, and those from the blank were mostly more negative than the measured ones. This layer's mean shift is negative from the blank and positive from the stack with no layer, so the calculation doesn't show which way it moves a threshold.", "threshold_shift_of_all_cells_V": {"mean": -0.119, "standard_error": 0.067, "cells": 127, "mean_from_the_stack_with_no_layer": 0.142}, "r2SCAN": {"vacuum_step_hafnia_less_silica_eV": -1.938, "slab_gap_eV": 3.402, "highest_filled_state_shares": {"O": 0.95, "Si": 0.01, "Hf": 0.02, "Ta": 0.02}, "lowest_empty_state_shares": {"O": 0.4, "Si": 0.0, "Hf": 0.45, "Ta": 0.15}, "threshold_shift_V": 0.294, "largest_force_left_eV_per_angstrom": 0.036, "dopants": {"Ta": {"effective_coordination_number": 5.21, "oxygen_bond_angstrom": 1.954, "share_of_its_oxygens_on_Si": 0.21, "share_of_its_oxygens_on_Hf": 0.61}}, "Si_O_Si_bridges": 44, "oxygens_on_one_Si": 8, "O_O_bonds": 0}, "structure_from_the_learned_potentials": {"cell_angstrom": [10.5, 10.5, 30.0], "elements": "O O O O O O Si Si Si O O O Si O Si Si Si Si O O O O O Si O O O Si O O Si O O O Si O O O Si O O Si O O O O O Si Si O Si O O O O O Si O O Si O Si O Si Si Si O O Si O O O O Hf Hf O Hf Hf O O Hf O O O Hf O O O O O O O Hf O Hf O O O O O Hf Hf O O O Hf Hf Hf O Hf O Hf O O O Hf O Hf O O O O O Hf O O O O O Hf O O Hf O Hf O O O Hf O O Hf Hf O O O O O O O Ta O O O O Ta Ta O Ta O O O Ta Ta O O O Ta Ta O O O", "tags": "1100110000001101000110000111010110110110110000010000101110000101010101111222211212222121212221212122212221121111211212122121111222121111111122121111111111111111111111111111", "positions_angstrom": [[5.93, 4.188, 12.613], [2.244, 9.316, 12.547], [2.245, 6.961, 6.09], [9.739, 0.756, 5.304], [10.075, 1.351, 10.414], [7.595, 10.494, 10.007], [4.377, 3.445, 6.872], [8.325, 4.834, 6.652], [2.793, 5.748, 7.019], [3.972, 4.904, 6.239], [1.731, 2.239, 8.942], [9.006, 8.667, 5.631], [8.522, 0.987, 10.99], [1.154, 5.434, 12.187], [6.05, 4.673, 8.88], [6.279, 3.222, 11.348], [5.438, 9.182, 6.708], [8.047, 7.608, 6.428], [8.058, 1.578, 7.074], [2.5, 0.962, 10.905], [2.953, 7.533, 10.702], [2.16, 9.079, 7.841], [0.265, 2.458, 6.88], [9.608, 6.411, 8.663], [4.755, 3.789, 8.432], [6.871, 4.038, 10.072], [3.106, 4.944, 10.529], [8.53, 1.241, 13.891], [3.973, 8.956, 6.032], [1.291, 3.113, 11.387], [6.451, 1.424, 6.952], [7.538, 2.215, 11.443], [2.513, 6.582, 16.509], [10.213, 9.863, 7.511], [10.292, 6.192, 11.761], [0.344, 7.714, 11.83], [1.187, 9.284, 5.433], [5.346, 6.009, 9.66], [4.078, 1.068, 11.292], [9.506, 5.06, 7.765], [9.631, 6.001, 10.252], [2.26, 4.353, 11.779], [5.422, 9.258, 8.351], [1.712, 4.614, 7.49], [3.032, 2.526, 6.758], [6.487, 8.022, 6.302], [5.645, 2.652, 6.24], [3.722, 6.296, 9.871], [9.346, 2.083, 6.214], [3.34, 6.514, 8.331], [2.411, 8.58, 6.305], [6.914, 4.845, 7.499], [1.931, 9.734, 17.617], [8.411, 7.38, 8.037], [0.964, 9.338, 10.026], [4.872, 2.452, 11.016], [1.184, 1.838, 10.411], [0.404, 7.352, 8.434], [8.251, 6.157, 5.715], [1.647, 2.975, 7.513], [6.047, 0.08, 6.148], [1.676, 8.458, 11.246], [5.942, 1.275, 8.485], [4.7, 4.36, 13.731], [10.173, 9.781, 5.89], [6.038, 10.417, 9.378], [8.738, 3.546, 5.73], [4.95, 10.407, 10.572], [0.667, 8.96, 8.455], [5.038, 3.256, 14.864], [8.76, 0.422, 12.477], [4.17, 0.786, 12.896], [9.256, 9.6, 17.223], [2.034, 4.305, 23.164], [9.032, 4.299, 23.17], [0.283, 0.164, 22.872], [0.288, 6.888, 24.265], [7.362, 5.91, 20.735], [0.038, 1.721, 16.961], [7.286, 5.414, 22.885], [5.494, 8.49, 19.051], [7.286, 0.165, 22.879], [5.537, 5.745, 24.696], [0.267, 2.885, 22.681], [3.784, 1.636, 24.265], [9.011, 7.093, 20.294], [2.033, 0.496, 24.682], [4.588, 0.562, 15.589], [5.531, 2.933, 24.65], [0.534, 4.684, 18.79], [2.043, 8.188, 24.628], [3.802, 8.137, 22.677], [0.279, 1.637, 24.264], [9.23, 5.657, 12.886], [3.793, 6.89, 24.265], [5.336, 1.878, 20.47], [9.038, 8.186, 24.642], [5.485, 6.1, 16.813], [2.039, 5.749, 24.688], [2.026, 2.935, 24.631], [5.538, 9.55, 23.161], [0.206, 5.816, 20.412], [9.034, 0.49, 24.69], [3.787, 0.165, 22.87], [5.543, 8.187, 24.64], [7.129, 0.696, 20.589], [2.0, 8.59, 19.365], [5.537, 4.3, 23.173], [1.874, 6.952, 20.722], [3.83, 0.684, 20.825], [2.124, 1.766, 20.629], [5.764, 3.344, 19.06], [5.529, 0.49, 24.688], [0.162, 5.383, 15.261], [3.669, 7.408, 19.143], [7.282, 1.636, 24.272], [5.472, 9.854, 21.067], [9.034, 9.55, 23.163], [9.023, 0.487, 21.269], [9.041, 5.743, 24.694], [3.792, 2.886, 22.684], [9.594, 0.425, 14.741], [3.79, 5.412, 22.88], [8.875, 8.336, 18.584], [5.124, 1.603, 17.742], [3.785, 4.301, 19.13], [7.57, 2.224, 19.362], [9.025, 2.934, 24.648], [7.28, 2.883, 22.687], [2.036, 9.554, 23.157], [7.325, 9.651, 19.34], [0.284, 5.411, 22.879], [3.772, 5.873, 20.516], [2.07, 9.841, 21.05], [0.206, 10.405, 16.221], [9.056, 4.708, 21.118], [8.798, 4.156, 16.635], [0.039, 9.683, 19.627], [1.891, 3.292, 19.253], [7.045, 7.4, 18.209], [0.282, 8.136, 22.679], [7.29, 6.89, 24.272], [9.011, 2.532, 17.799], [7.292, 8.135, 22.682], [7.504, 5.585, 15.098], [1.988, 4.488, 20.997], [3.903, 10.117, 19.081], [10.443, 2.099, 19.511], [7.688, 1.544, 16.743], [0.532, 7.407, 18.492], [7.326, 5.596, 17.092], [6.968, 1.315, 14.338], [6.301, 3.717, 17.099], [4.492, 5.839, 14.389], [4.114, 8.478, 14.49], [4.21, 7.101, 15.899], [3.286, 10.039, 13.976], [5.649, 7.044, 20.513], [0.324, 0.682, 20.671], [7.25, 4.912, 18.979], [2.177, 0.192, 15.327], [9.08, 6.673, 17.154], [3.481, 0.43, 17.235], [6.018, 1.982, 15.944], [5.605, 4.574, 21.0], [4.683, 8.631, 17.069], [8.984, 2.892, 13.968], [9.052, 4.687, 14.551], [0.534, 6.753, 16.571], [2.603, 1.944, 17.818], [0.485, 8.244, 15.622], [3.28, 3.998, 12.981]]}, "structure_after_r2SCAN": {"cell_angstrom": [10.5, 10.5, 30.0], "elements": "O O O O O O Si Si Si O O O Si O Si Si Si Si O O O O O Si O O O Si O O Si O O O Si O O O Si O O Si O O O O O Si Si O Si O O O O O Si O O Si O Si O Si Si Si O O Si O O O O Hf Hf O Hf Hf O O Hf O O O Hf O O O O O O O Hf O Hf O O O O O Hf Hf O O O Hf Hf Hf O Hf O Hf O O O Hf O Hf O O O O O Hf O O O O O Hf O O Hf O Hf O O O Hf O O Hf Hf O O O O O O O Ta O O O O Ta Ta O Ta O O O Ta Ta O O O Ta Ta O O O", "tags": "1100110000001101000110000111010110110110110000010000101110000101010101111222211212222121212221212122212221121111211212122121111222121111111122121111111111111111111111111111", "positions_angstrom": [[6.067, 3.903, 12.546], [2.262, 9.17, 12.484], [2.245, 6.961, 6.09], [9.739, 0.756, 5.304], [10.146, 1.219, 10.312], [7.681, 10.367, 9.829], [4.377, 3.445, 6.872], [8.325, 4.834, 6.652], [2.793, 5.748, 7.019], [3.972, 4.904, 6.239], [1.731, 2.239, 8.942], [9.006, 8.667, 5.631], [8.611, 0.809, 10.838], [1.233, 5.321, 12.135], [6.05, 4.673, 8.88], [6.366, 3.025, 11.22], [5.438, 9.182, 6.708], [8.047, 7.608, 6.428], [8.058, 1.578, 7.074], [2.568, 0.851, 10.8], [2.922, 7.416, 10.691], [2.16, 9.079, 7.841], [0.265, 2.458, 6.88], [9.608, 6.411, 8.663], [4.755, 3.789, 8.432], [6.897, 3.953, 10.007], [3.122, 4.824, 10.466], [8.614, 0.82, 13.734], [3.973, 8.956, 6.032], [1.299, 2.973, 11.39], [6.451, 1.424, 6.952], [7.635, 2.036, 11.275], [2.588, 6.189, 16.206], [10.213, 9.863, 7.511], [10.326, 6.026, 11.734], [0.327, 7.569, 11.825], [1.187, 9.284, 5.433], [5.349, 5.976, 9.682], [4.129, 0.933, 11.246], [9.506, 5.06, 7.765], [9.654, 5.92, 10.223], [2.303, 4.203, 11.723], [5.422, 9.258, 8.351], [1.712, 4.614, 7.49], [3.032, 2.526, 6.758], [6.487, 8.022, 6.302], [5.645, 2.652, 6.24], [3.713, 6.215, 9.861], [9.346, 2.083, 6.214], [3.34, 6.514, 8.331], [2.411, 8.58, 6.305], [6.914, 4.845, 7.499], [2.007, 9.107, 17.476], [8.411, 7.38, 8.037], [0.942, 9.266, 10.042], [4.929, 2.306, 10.927], [1.232, 1.727, 10.376], [0.404, 7.352, 8.434], [8.251, 6.157, 5.715], [1.647, 2.975, 7.513], [6.047, 0.08, 6.148], [1.64, 8.327, 11.223], [5.942, 1.275, 8.485], [4.801, 3.961, 13.6], [10.173, 9.781, 5.89], [6.091, 10.383, 9.337], [8.738, 3.546, 5.73], [5.072, 10.296, 10.582], [0.667, 8.96, 8.455], [5.085, 2.788, 14.674], [8.837, 0.124, 12.27], [4.176, 0.614, 12.834], [9.446, 9.084, 17.164], [2.135, 3.208, 22.896], [9.132, 3.202, 22.902], [0.383, -0.933, 22.604], [0.388, 5.792, 23.997], [7.467, 5.1, 20.551], [0.171, 1.267, 16.768], [7.386, 4.318, 22.617], [5.604, 7.805, 18.908], [7.386, -0.932, 22.611], [5.637, 4.648, 24.428], [0.367, 1.789, 22.413], [3.884, 0.539, 23.997], [9.143, 6.224, 20.031], [2.133, -0.601, 24.414], [4.731, 0.026, 15.374], [5.632, 1.836, 24.381], [0.464, 3.795, 18.626], [2.143, 7.092, 24.36], [3.902, 7.041, 22.408], [0.379, 0.54, 23.996], [9.28, 5.355, 12.795], [3.893, 5.794, 23.996], [5.441, 1.069, 20.228], [9.139, 7.089, 24.374], [5.528, 5.638, 16.64], [2.139, 4.652, 24.42], [2.126, 1.839, 24.363], [5.638, 8.454, 22.892], [0.27, 4.909, 20.268], [9.135, -0.606, 24.422], [3.887, -0.932, 22.602], [5.643, 7.09, 24.372], [7.264, 0.014, 20.386], [2.091, 7.829, 19.081], [5.638, 3.203, 22.904], [1.97, 6.06, 20.382], [3.938, -0.112, 20.665], [2.223, 0.911, 20.375], [5.866, 2.616, 18.843], [5.629, -0.606, 24.42], [0.284, 4.86, 15.022], [3.798, 6.724, 18.919], [7.382, 0.54, 24.004], [5.567, 8.979, 20.828], [9.134, 8.453, 22.895], [9.131, -0.144, 21.126], [9.141, 4.646, 24.426], [3.892, 1.79, 22.415], [9.632, -0.052, 14.592], [3.89, 4.316, 22.612], [9.034, 7.666, 18.384], [5.304, 0.964, 17.522], [3.851, 3.578, 18.923], [7.696, 1.538, 19.155], [9.125, 1.837, 24.38], [7.38, 1.787, 22.419], [2.136, 8.458, 22.888], [7.491, 8.948, 19.194], [0.384, 4.315, 22.611], [3.862, 5.122, 20.255], [2.209, 8.964, 20.824], [0.287, 9.915, 16.045], [9.12, 3.797, 20.897], [8.878, 3.687, 16.429], [0.075, 8.809, 19.575], [1.938, 2.46, 19.019], [7.168, 6.757, 18.047], [0.382, 7.039, 22.411], [7.39, 5.794, 24.003], [9.17, 2.079, 17.648], [7.392, 7.038, 22.414], [7.504, 5.048, 14.919], [2.029, 3.565, 20.784], [4.043, 9.439, 18.889], [10.541, 1.256, 19.296], [7.834, 1.178, 16.504], [0.639, 6.738, 18.143], [7.366, 5.06, 16.895], [7.038, 0.865, 14.123], [6.299, 3.204, 16.892], [4.639, 5.451, 14.214], [4.213, 8.065, 14.263], [4.306, 6.674, 15.666], [3.454, 9.714, 13.868], [5.74, 6.203, 20.263], [0.414, -0.112, 20.499], [7.385, 4.224, 18.749], [2.314, -0.328, 15.276], [9.144, 6.204, 16.802], [3.661, -0.287, 17.046], [6.121, 1.513, 15.74], [5.75, 3.699, 20.76], [4.786, 8.196, 16.89], [9.083, 2.451, 13.787], [9.107, 4.233, 14.381], [0.598, 6.331, 16.204], [2.783, 1.224, 17.65], [0.518, 7.836, 15.267], [3.354, 3.727, 12.853]]}, "run_times": ["melt and quench of 2 cells with the learned potential PET-MAD, 64 runs (172 atoms): 2,169 to 5,211 s each on 4 vCPUs (AMD EPYC, Intel Xeon).", "r²SCAN relaxation, 128 runs (172 atoms): 123 to 933 s each on 16 vCPUs (AMD EPYC, Intel Xeon).", "HSE06 single point, 4 runs (172 atoms): 501 to 856 s each on 16 vCPUs (AMD EPYC, Intel Xeon)."]}